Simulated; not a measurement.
{"formula": "Hf3Rh2Ga3", "space_group": "P-62m", "property": "optical response and colour of a metal", "method": {"name": "r²SCAN", "program": "dft", "known_error": "In our tests on 21 metals, its reflectance near 633 nm missed the measured one by 4 percentage points in the median, but by 19 to 28 in copper, TiN and AuAl₂, and in an earlier test by 38 in VN."}, "notes": ["The spectrum is that of independent particles, without local fields or spin–orbit coupling. The free electrons' damping isn't calculated, but taken as 0.1 eV. The transitions between bands are smeared by 0.1 eV, and their lifetimes, which would smooth peaks and dips, are left out.", "A reflectance is a flat surface's at normal incidence, and the colour is that of its mirror reflection in daylight. They and ε are means over polarisations. The film is free-standing and has that mean ε, and the sunlight is AM1.5G. The sphere is far smaller than the wavelength, and a value for a range is a mean over photon energy.", "The lowest plasmon is taken as the first energy at which ε₁ rises through zero with an ε₂ under 2, or under 5 if that zero is sharp. The strongest peak of energy loss can lie far higher. Over 8 eV ε₁ often grazes zero, so the plasmon can be many eV wide, and another zero could have counted. Its energy hasn't been tested against measurement."], "values": {"unscreened_plasma_energy_of_free_electrons_eV": 4.22, "least_unscreened_plasma_energy_over_polarisations_eV": 3.21, "polarisation_of_plasmon_and_onset": "along c", "lowest_plasmon_eV": 16.72, "interband_onset_eV": null, "reflectance_percent": {"450 nm": 52, "550 nm": 55, "633 nm": 58, "650 nm": 57}, "permittivity_at_633_nm": {"ε1": -0.12, "ε2": 26}, "interband_ε2": {"0.5 eV": 63, "0.75 eV": 41, "1 eV": 39, "1.25 eV": 42, "1.5 eV": 31, "2 eV": 25, "3 eV": 17, "5 eV": 11}, "plasmonic_quality_−ε1/ε2_at_633_nm": 0.0, "colour_CIELAB": {"L*": 79, "a*": 2, "b*": 3, "C*": 4}, "sunlight_absorbed_by_an_opaque_piece_percent": 40, "daylight_through_a_10_nm_film_percent": 21, "width_of_hyperbolic_range_eV": 0.0, "absorption_of_a_small_sphere_in_water_um2_per_um3": {"400 to 700 nm": 13, "700 to 1350 nm": 4.2}, "mean_interband_ε2_from_800_to_2500_nm": 42}, "structure": {"cell": {"a": 7.05, "c": 3.277}, "sites": [["Hf", "3f", 0.4113, 0, 0], ["Rh", "2d", "1/3", "2/3", 0.5], ["Ga", "3g", 0.7689, 0, 0.5]], "relaxed_in": "r²SCAN", "starting_structure": "a calculated one from the Alexandria database"}, "ground_state": {"method": "r²SCAN", "program": "dft", "energy_above_hull_meV_per_atom": 97, "magnetic_order": "none"}, "notes_on_the_results": {"notes": ["The free electrons' plasma energy is 4.22 eV (3.2 across c and 5.7 along c). The plasmon is given for light polarised along c, where the crystal conducts best. That polarisation's ε₁ first rises through zero at 1.87 eV, but with an ε₂ of 19 that is too damped to count as a plasmon. The lowest zero that is sharp, or has little loss, is the plasmon at 16.72 eV.", "For light polarised along c, the ε₂ of the transitions between bands is already over 1 at 0.3 eV, the lowest energy that is looked at, so no onset is given. A clear window, in which it stays under 1 just above the plasmon, is looked for only where the plasmon lies under 5 eV.", "At 633 nm, depending on the polarisation, it reflects 59% across c and 55% along c, a contrast of 5 points by the unrounded values.", "The absorption of a small sphere of it in water has no strong, clear peak between 0.5 and 5 eV, but rises to 47 μm² per μm³ by 5 eV. The sphere's plasmon needs ε₁ near −3.5 and a small ε₂.", "From 0.69 eV to 1.37 eV, ε₁ is negative for one polarisation and positive for another, and that is the widest of several such stretches. But to count as hyperbolic it has to be larger in size than ε₂ in both, and no such range is 0.05 eV wide. Within that stretch it comes nearest at 0.94 eV, where ε is 10 + 44i across c and −8.5 + 34i along c."]}, "run_times": {"this_property": ["r²SCAN single point with independent-particle optics (8 atoms, 468 k-points, 145 bands, k·p interpolation between the k-points): 2.0 min on 4 vCPUs (Intel Xeon)."]}}